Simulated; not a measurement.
{"formula": "Rb10SrSn12", "space_group": "I-43m", "property": "relaxed structure and formation energy", "method": {"name": "r²SCAN", "program": "dft", "known_error": "On alloys and other crystals with few anions or none in our tests, it missed measured formation enthalpies by 0.05 eV per atom and volumes by 1.5% on average. Its competing phases and elements may have used any of our builds. Put on one zero, their energies agreed within 0.13 meV per atom in nine of ten, but about one magnetic run in fifty ended in another state."}, "notes": ["A learned potential took the relaxation's first steps, and DFT finished it. No distortion of lower symmetry was looked for, except any that an order of spins or orbitals brings, so the crystal may be unstable against one.", "The values with spin–orbit coupling rest on a further run, with no atom moved. All the others leave it out.", "The hull is built from a list of measured and predicted phases of these elements, in the same method. Most of those were relaxed by a learned potential and then loosely by DFT, which in a few left the potential's cell as it was.", "A label such as Rb1 counts that element's sites, in the structure's order.", "The formation energy is relative to bcc Rb, fcc Sr (ferromagnetic in r²SCAN, unlike the real metal; the moments lower that metal by about 8 meV per Sr atom) and grey Sn.", "Our list of phases has no other structure of this formula, so none was compared.", "The gap in r²SCAN is typically 20 to 30% too narrow, by our tests."], "structure": {"cell": {"a": 12.454}, "sites": [["Rb", "8c", 0.2032, 0.2032, 0.2032], ["Rb", "12d", 0.25, 0.5, 0], ["Sr", "2a", 0, 0, 0], ["Sn", "24g", 0.0835, 0.0835, 0.744]], "relaxed_in": "r²SCAN", "before_relaxation": {"source": "a guess, made by putting other elements into another crystal's structure, and relaxing or resizing it with learned potentials", "space_group": "I-43m", "cell": {"a": 12.443}, "sites": [["Rb", "8c", 0.2011, 0.2011, 0.2011], ["Rb", "12d", 0.25, 0.5, 0], ["Sr", "2a", 0, 0, 0], ["Sn", "24g", 0.0845, 0.0845, 0.7445]]}}, "values": {"formation_energy_eV_per_atom": -0.406, "energy_above_hull_meV_per_atom": 0, "cohesive_energy_eV_per_atom": 2.51, "band_gap_eV": 1.25, "gap_is_direct": false, "least_direct_gap_eV": 1.3, "density_g_per_cm3": 4.07, "volume_Å3_per_atom": 41.99, "magnetic_order": "none", "formation_energy_with_spin_orbit_eV_per_atom": -0.407, "band_gap_with_spin_orbit_eV": 1.2, "least_direct_gap_with_spin_orbit_eV": 1.27, "dimensions_of_bonding": 3, "is_polar": false, "nearest_neighbours_Å": {"Sn–Sn": 2.94, "Sr–Sn": 3.51, "Rb–Sn": 3.79}, "neighbours": {"Rb1": "9 Sn (3 at 3.79 and 6 at 3.92 Å), 1 Sr at 4.38 Å and 6 Rb at 4.52 Å", "Rb2": "4 Sn at 3.82 Å and 8 Rb (4 at 4.40 and 4 at 4.52 Å)", "Sr": "12 Sn at 3.51 Å and 4 Rb at 4.38 Å", "Sn": "3 Sn (1 at 2.94 and 2 at 3.04 Å), 1 Sr at 3.51 Å and 5 Rb (1 at 3.79, 2 at 3.82 and 2 at 3.92 Å)"}, "lowest_mixture_of_other_formulas": [{"formula": "RbSn", "space_group": "I4_1/acd", "share_of_atoms": 0.87, "formation_energy_eV_per_atom": -0.374, "structure_is_from": "the Materials Project"}, {"formula": "SrSn2", "space_group": "P6_3mc", "share_of_atoms": 0.13, "formation_energy_eV_per_atom": -0.604, "structure_is_by_analogy": true}], "energy_above_that_mixture_meV_per_atom": -3}, "notes_on_the_results": {"notes": ["The relaxed crystal is itself among the listed phases, one built by analogy with a form of Na₁₀SrSn₁₂.", "No moments survive from a start with parallel spins.", "The band gap is indirect, from a point near k = (0.15, 0.15, 0) to a point near k = (0.5, 0.5, 0.26). At their nearest, the two edges' k-points lie 0.28 Å⁻¹ apart. The least direct gap lies at a point near k = (0.5, 0.5, 0.26). Here k is in the reciprocal axes of the conventional cell."]}, "run_times": {"relaxation_and_ground_state": ["The learned potential PET-MAD, first guess at the structure, which DFT may not use (23 atoms): 12 s on 4 vCPUs (AMD EPYC).", "r²SCAN single point, 2 runs (23 atoms): 14 s (2×2×2 k-mesh) and 46 s (3×3×3 k-mesh, spin-polarised) on 4 vCPUs (Intel Xeon).", "r²SCAN relaxation, 2 runs (23 atoms): 11 s (3×3×3 k-mesh, 5 steps) and 13 s (4×4×4 k-mesh, 2 steps) on 16 vCPUs.", "r²SCAN single point with band energies, 6 runs (23 atoms, 3×3×3 k-mesh): from 15 s (bands at 20 k-points) to 47 s (bands at 19 k-points) on 16 vCPUs, summing to 2.8 min.", "r²SCAN+SOC single point with band energies (23 atoms, 2×2×2 k-mesh, bands at 8 k-points): 48 s on 16 vCPUs (Intel Xeon).", "Together these used 69 vCPU-minutes."]}}